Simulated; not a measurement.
{"formula": "C9H7N5", "space_group": "P-1", "property": "electric field gradients and quadrupole couplings", "method": {"name": "r²SCAN+rVV10", "program": "dft", "known_error": "In our tests on 74 crystals, 83 quadrupole couplings of various elements lay typically 10% from the measured ones, and within 25% four times in five, though small ones can be far off."}, "notes": ["The gradients are for atoms at rest. Vzz is the tensor's principal value of largest size. A coupling is the size of eQVzz/h, for the isotope's tabulated quadrupole moment Q (Stone, IAEA, INDC(NDS)-0833, 2021). A site's number counts its element's sites in the structure's order.", "Our tests had no ²H, and no ¹⁴N in a molecule. Where water or a CH₃, NH₃ or NH₄ group turns, a measured coupling is an average, and can be far smaller.", "The remaining notes are on the crystal's structure and ground state.", "In a crystal of molecules, the gap in r²SCAN+rVV10 was typically 35 to 45% narrower than by G₀W₀ in our tests."], "structure": {"cell": {"a": 5.673, "b": 7.107, "c": 11.069, "alpha": 78.58, "beta": 77.75, "gamma": 73.15}, "sites": [["C", "2i", 0.0644, 0.2613, 0.1424], ["C", "2i", 0.097, 0.5107, 0.2517], ["C", "2i", 0.1338, 0.3718, 0.7759], ["C", "2i", 0.1681, 0.6216, 0.8853], ["C", "2i", 0.1697, 0.0763, 0.0969], ["C", "2i", 0.1972, 0.3272, 0.2113], ["C", "2i", 0.2429, 0.1737, 0.7299], ["C", "2i", 0.2659, 0.4388, 0.844], ["C", "2i", 0.2559, 0.7807, 0.5071], ["H", "2i", 0.0658, 0.7752, 0.5448], ["H", "2i", 0.0995, 0.1202, 0.7061], ["H", "2i", 0.2001, 0.5628, 0.3043], ["H", "2i", 0.2653, 0.6741, 0.9407], ["H", "2i", 0.3394, 0.0638, 0.799], ["H", "2i", 0.3764, 0.237, 0.2336], ["H", "2i", 0.4443, 0.3458, 0.8662], ["N", "2i", 0.2551, 0.9262, 0.0591], ["N", "2i", 0.3384, 0.8177, 0.3854], ["N", "2i", 0.3618, 0.23, 0.5036], ["N", "2i", 0.4254, 0.1901, 0.6158], ["N", "2i", 0.4357, 0.7516, 0.5762]], "relaxed_in": "r²SCAN+rVV10", "starting_structure": "a measured one from the Crystallography Open Database"}, "values": {"sites": {"C1": {"Vzz_1e21_V_per_m2": -2.12, "asymmetry": 0.23}, "C2": {"Vzz_1e21_V_per_m2": 3.16, "asymmetry": 0.06}, "C3": {"Vzz_1e21_V_per_m2": 2.65, "asymmetry": 0.65}, "C4": {"Vzz_1e21_V_per_m2": 3.21, "asymmetry": 0.3}, "C5": {"Vzz_1e21_V_per_m2": -3.74, "asymmetry": 0.05}, "C6": {"Vzz_1e21_V_per_m2": 3.1, "asymmetry": 0.25}, "C7": {"Vzz_1e21_V_per_m2": 3.96, "asymmetry": 0.34}, "C8": {"Vzz_1e21_V_per_m2": 3.19, "asymmetry": 0.1}, "C9": {"Vzz_1e21_V_per_m2": -2.34, "asymmetry": 0.53}, "H1": {"Vzz_1e21_V_per_m2": 2.81, "asymmetry": 0.07, "isotope": "2H", "quadrupole_coupling_size_MHz": 0.194, "highest_NQR_line_MHz": 0.149}, "H2": {"Vzz_1e21_V_per_m2": 2.68, "asymmetry": 0.06, "isotope": "2H", "quadrupole_coupling_size_MHz": 0.185, "highest_NQR_line_MHz": 0.141}, "H3": {"Vzz_1e21_V_per_m2": 2.81, "asymmetry": 0.06, "isotope": "2H", "quadrupole_coupling_size_MHz": 0.194, "highest_NQR_line_MHz": 0.149}, "H4": {"Vzz_1e21_V_per_m2": 2.77, "asymmetry": 0.06, "isotope": "2H", "quadrupole_coupling_size_MHz": 0.191, "highest_NQR_line_MHz": 0.146}, "H5": {"Vzz_1e21_V_per_m2": 2.69, "asymmetry": 0.06, "isotope": "2H", "quadrupole_coupling_size_MHz": 0.186, "highest_NQR_line_MHz": 0.142}, "H6": {"Vzz_1e21_V_per_m2": 2.86, "asymmetry": 0.05, "isotope": "2H", "quadrupole_coupling_size_MHz": 0.198, "highest_NQR_line_MHz": 0.151}, "H7": {"Vzz_1e21_V_per_m2": 2.73, "asymmetry": 0.07, "isotope": "2H", "quadrupole_coupling_size_MHz": 0.189, "highest_NQR_line_MHz": 0.145}, "N1": {"Vzz_1e21_V_per_m2": -7.75, "asymmetry": 0.1, "Vzz_axis": "towards a neighbouring C", "isotope": "14N", "quadrupole_coupling_size_MHz": 3.83, "highest_NQR_line_MHz": 2.97}, "N2": {"Vzz_1e21_V_per_m2": -9.23, "asymmetry": 0.49, "Vzz_axis": "at 68° to its shortest bond (to N)", "isotope": "14N", "quadrupole_coupling_size_MHz": 4.56, "highest_NQR_line_MHz": 3.98}, "N3": {"Vzz_1e21_V_per_m2": -8.81, "asymmetry": 0.6, "Vzz_axis": "at 46° to its shortest bond (to N)", "isotope": "14N", "quadrupole_coupling_size_MHz": 4.35, "highest_NQR_line_MHz": 3.92}, "N4": {"Vzz_1e21_V_per_m2": -5.51, "asymmetry": 0.72, "Vzz_axis": "at 88° to its shortest bond (to N)", "isotope": "14N", "quadrupole_coupling_size_MHz": 2.72, "highest_NQR_line_MHz": 2.53}, "N5": {"Vzz_1e21_V_per_m2": -9.58, "asymmetry": 0.23, "Vzz_axis": "at 65° to its shortest bond (to N)", "isotope": "14N", "quadrupole_coupling_size_MHz": 4.74, "highest_NQR_line_MHz": 3.83}}}, "ground_state": {"method": "r²SCAN+rVV10", "program": "dft", "energy_above_hull_meV_per_atom": 303, "magnetic_order": "none"}, "notes_on_the_results": {"notes": ["By Löwdin's projections, N2's p orbital along the axis of Vzz holds 1.55 electrons, and the two across it 1.11 each on average; N3's p orbital along the axis of Vzz holds 1.47 electrons, and the two across it 1.06 each on average; N5's p orbital along the axis of Vzz holds 1.56 electrons, and the two across it 1.09 each on average. These counts move charge from anions to cations, so they compare only between sites with like neighbours, and to about 0.03 electron. In our tests such counts followed large changes of a gradient, but not always those of about 10%.", "The remaining notes are on the crystal's structure and ground state.", "Its volume ends 8% smaller than in the measured structure from which it began. The calculation leaves out thermal and zero-point expansion."]}, "run_times": {"this_property": ["r²SCAN+rVV10 single point with electric field gradients (42 atoms, 112 k-points): 15 s on 16 vCPUs (AMD EPYC).", "r²SCAN+rVV10 single point (42 atoms, 112 k-points): 29 s on 16 vCPUs (AMD EPYC).", "Together these used 12 vCPU-minutes."]}}